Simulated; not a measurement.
{"formula": "Sr2ZnPdO5", "space_group": "Cmc2_1", "property": "spontaneous polarisation and its reversal", "method": {"name": "r²SCAN, by the Berry phase along a path from a relaxed non-polar structure, at 0 K", "program": "The DFT code, with our own scripts for that structure, the path, the branch and the barrier", "known_error": "In our tests on 22 ferroelectric phases, the polarisation at 0 K was typically 28% from the one measured at finite temperature and usually too high, by half or more in all five with barriers under 5 meV per atom. At worst it was 6.6 times the measured one in SrBi₂Ta₂O₉ and 3.5 times in Sn₂P₂S₆, or 1.9 and 2.3 times other published values, which we took up only after seeing those misses. No measurement tests the barrier or the field."}, "notes": ["The polarisation is the change from the reference, a non-polar structure halfway to the reversed crystal, on the one branch that the Berry phase follows over 6 points of a path from there to the crystal, which are interpolated and not relaxed. It is the charge that this route carries, and one that moves other atoms, or turns whole molecules, can give another size or the opposite sign.", "The reference was relaxed with its symmetry held, and is given with its own axes, origin and order of sites.", "The reference is the top of the path. Another route could be easier.", "The ideal field comes from the path's steepest slope of the energy against the polarisation, with the whole crystal turning over at once. Real crystals switch at far lower fields, by moving the walls between domains, if they don't break down first.", "Of four far references that were found, DFT was given only the one that a learned potential, PET-OMat, chose after relaxing each itself. No value here is the potential's.", "References were sought only in the crystal's primitive cell. An antipolar order that needs a larger cell wasn't tried, and could lie far lower, even below the crystal.", "The remaining notes are on the crystal's structure and ground state.", "The gap of an oxide of Zn, Cd, In or tetravalent Sn in r²SCAN is often half the real one."], "caution": "Some of these results are doubtful; see the notes after them.", "structure": {"cell": {"a": 3.28, "b": 14.184, "c": 10.296}, "sites": [["Sr", "4a", 0, 0.0998, 0], ["Sr", "4a", 0, 0.1297, 0.3717], ["Zn", "4a", 0, 0.4496, 0.2193], ["Pd", "4a", 0, 0.2174, 0.6521], ["O", "4a", 0, 0.0723, 0.6232], ["O", "4a", 0, 0.2745, 0.0289], ["O", "4a", 0, 0.2989, 0.2735], ["O", "4a", 0, 0.358, 0.678], ["O", "4a", 0, 0.4989, 0.3881]], "relaxed_in": "r²SCAN", "starting_structure": "a calculated one from the Alexandria database"}, "values": {"spontaneous_polarisation_μC_per_cm2": 45.2, "switching_barrier_upper_bound_meV_per_atom": 31.8, "polar_well_depth_upper_bound_meV_per_atom": 31.8, "ideal_switching_field_upper_bound_MV_per_cm": 23.1, "its_components_along_the_axes_μC_per_cm2": {"c": 45.2}, "quanta_between_branches_μC_per_cm2": {"c": 68.9}, "shifts_along_the_polarisation_Å": {"Sr1": 0.69, "Sr2": 0.08, "Zn": 0.73, "Pd": 0.04, "O1": -0.26, "O2": 0.12, "O3": -0.06, "O4": 0.31, "O5": -0.11}, "reference_band_gap_eV": 0.78, "reference_energy_above_the_crystal_meV_per_atom": 31.8, "reference_structure": {"space_group": "Cmcm", "cell": {"a": 3.312, "b": 14.592, "c": 9.372}, "sites": [["Sr", "8f", 0, 0.3799, 0.0347], ["Zn", "4c", 0, 0.0164, 0.25], ["Pd", "4c", 0, 0.7245, 0.25], ["O", "4a", 0, 0, 0], ["O", "4c", 0, 0.5846, 0.25], ["O", "4c", 0, 0.8697, 0.25], ["O", "8f", 0, 0.2192, 0.1189]]}}, "ground_state": {"method": "r²SCAN", "program": "dft", "energy_above_hull_meV_per_atom": 63, "magnetic_order": "none"}, "notes_on_the_results": {"notes": ["The shifts of the crystal's sites run from the reference to the crystal, and are measured from the mean of the O atoms. The largest shift in any direction is 0.88 Å, of Zn.", "The path has a gap at every point that was calculated.", "The search went on to far references, which take a large shear, or a shift of over 1.2 Å for some atom or 0.56 Å as a root mean square. Their paths' values are printed only for comparison, since a real crystal may well not switch by so long a route.", "A far one, in space group Cccm, lies 148 meV per atom above the crystal. Its unrelaxed path's barrier is 148 meV per atom, and it carries 45.2 μC/cm²."]}, "run_times": {"this_property": ["r²SCAN relaxation, 5 runs (18 atoms): from 9 s (80 k-points, 2 steps) to 18 s (80 k-points, 7 steps) on 16 vCPUs (AMD EPYC), summing to 65 s.", "r²SCAN single point (18 atoms, 180 k-points): 34 s on 4 vCPUs (Intel Xeon).", "r²SCAN single point with band energies, 4 runs (18 atoms, 120 k-points): from 11 s (bands at 15 k-points) to 52 s (bands at 174 k-points) on 16 vCPUs, summing to 87 s.", "r²SCAN single point with band energies (18 atoms, 120 k-points, bands at 17 k-points): 23 s on 4 vCPUs (Intel Xeon).", "r²SCAN single point with Berry-phase polarisation, 6 runs (18 atoms, 192 k-points): 35 to 46 s each on 4 vCPUs (Intel Xeon), summing to 4.3 min.", "r²SCAN single point with Berry-phase polarisation, 10 runs (18 atoms, 192 k-points): 12 to 19 s each on 16 vCPUs, summing to 2.6 min.", "The learned potential PET-OMat, screening of polarisation-switching paths (18 atoms, 4 paths): 20 s on 4 vCPUs (Intel Xeon).", "Together these used 1.7 vCPU-hours."]}}